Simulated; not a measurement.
{"formula": "Ba4Mn3ScO12", "space_group": "R-3m", "property": "altermagnetism and spin splitting", "method": {"name": "r²SCAN+U (U = 1.7 eV on Mn)", "program": "dft", "known_error": "Its classing of a given order agreed with a second analysis for all 137 antiferromagnets in our tests, so it is as sure as the calculated order and structure."}, "notes": ["These values belong to the calculated collinear order, which may well not be the real one, and another order would have others.", "In the calculated order, spins are opposed in all of the Mn1–Mn2 pairs at 2.52 Å. An element's sites are numbered as they come in the structure. The real crystal's pattern can be another.", "The remaining notes are on the crystal's structure and ground state.", "r²SCAN+U can choose the wrong magnetic order, or give one to a crystal that really has none."], "caution": "The crystal's structure or ground state is in some doubt; see the notes after the results.", "values": {"is_altermagnet": false, "largest_spin_moment_within_a_sphere_μB": 2.53}, "structure": {"cell": {"a": 5.736, "c": 27.969}, "sites": [["Ba", "6c", 0, 0, 0.2138], ["Ba", "6c", 0, 0, 0.3713], ["Mn", "3a", 0, 0, 0], ["Mn", "6c", 0, 0, 0.0903], ["Sc", "3b", 0, 0, 0.5], ["O", "18h", 0.1467, 0.8533, 0.9568], ["O", "18h", 0.1592, 0.8408, 0.1246]], "relaxed_in": "r²SCAN+U (U = 1.7 eV on Mn)", "starting_structure": "a guess, made by putting other elements into another crystal's structure, and relaxing or resizing it with learned potentials"}, "ground_state": {"method": "r²SCAN+U", "program": "dft", "energy_above_hull_meV_per_atom": 0, "magnetic_order": "antiferromagnetic", "kind_of_order_is_decided_in_this_method": false}, "notes_on_the_results": {"notes": ["It isn't an altermagnet, since a translation takes one spin's atoms to the other's, which makes the two spins' bands the same at every k-point. None of the orders that were searched is one.", "The remaining notes are on the crystal's structure and ground state.", "The magnetic order is undecided, since the lowest states are too close to rank with confidence.", "In its magnetic order, a distortion strains the crystal by up to 0.7% and shifts atoms by up to 0.02 Å, which is averaged out in the structure that is given.", "The ground state's Fermi level lies less than 0.1 eV below a gap of about 2.6 eV, with 2 holes between them for every 40 atoms. A functional without exact exchange, or a high symmetry, can spread out a carrier that the real crystal traps.", "The crystal comes out as a metal with its U, which suits insulators: a U favours moments, and an order of charges or orbitals that would open a gap can be missed."]}}